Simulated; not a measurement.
{"formula": "Hf2S", "space_group": "P6_3/mmc", "property": "barrier to an atom's migration", "of": {"atom": "S", "mechanism": "vacancy", "path": "the easiest"}, "method": {"name": "r²SCAN in a supercell, on paths from nudged elastic bands in the learned potential PET-MAD", "program": "The DFT code, with UPET 0.3.1 and ASE 3.30 for the paths"}, "notes": ["The barrier is the least energy, above the lowest form of one isolated vacancy, at which the hops that were found join into an endless path. The energy to make the vacancy, its binding to other defects, and zero-point motion are left out.", "The supercell has 54 atoms and repeats every 10.1 Å, with the crystal's lattice held. The vacancy is neutral, since the crystal is a metal.", "The potential's own figures and the size corrections come from structures that the learned potential PET-MAD relaxed and DFT didn't. The potential was trained on r²SCAN.", "Each energy has its own size correction, for the strain between the defect and its periodic copies, which the potential finds in a cell of 324 atoms.", "The search follows a limited number of forms and hops, and can miss a lower path.", "Fixed settings of the search for hops, unless a run says otherwise: BFGS relaxes the defect's forms to 0.015 eV/Å or for 150 steps, whichever comes first. Each hop is first relaxed halfway along, in up to 5 of the roomiest ways past the atoms in between. Only hops that may bear on a barrier, and a few more, get a band, by one of those ways. Another way gets one only if its middle lies below that band's top, so a lower way can be missed. A band starts with 5 to 9 images between its ends, and has springs of 1 eV/Å² and the improved tangent. FIRE moves it to 0.3 eV/Å or for 25 steps, and then, with its top image climbing and looser limits for the others, to 0.04 eV/Å or for 80 steps. A band that passes a resting place is split there. A top image that hasn't settled is then moved on its own, by BFGS. A hop is given up if its ends relax to other places, if over 0.12 eV/Å is left on its top image, or if an atom jumps over 2.2 Å between images. In a larger cell BFGS relaxes each form and saddle to 0.01 eV/Å or for 110 steps, with a saddle kept from moving along its band. Any band still running 120 minutes into the search is stopped, and so is any relaxation at 180 minutes.", "Fixed settings of DFT's correction of a hop: it takes up to 10 quasi-Newton steps, which start from the potential's force constants and move no atom over 0.2 Å. They end once the next is predicted to change the energy by under 0.02 eV, or 0.06 after the last that is allowed, and that change is added. A saddle whose first forces reach 0.15 eV/Å (rms) is also tested by a step off it, if any step is left.", "The values leave out spin–orbit coupling."], "caution": "Some of these results are doubtful; see the notes after them.", "structure": {"cell": {"a": 3.381, "c": 11.74}, "sites": [["Hf", "4f", "1/3", "2/3", 0.1005], ["S", "2b", 0, 0, 0.25]], "relaxed_in": "r²SCAN", "starting_structure": "a calculated one from the Materials Project"}, "values": {"barrier_eV": 3.02, "path_crosses_the_crystal": "in the ab plane", "hops_calculated_in_DFT": [{"between": "two S sites", "length_Å": 3.38, "direction": "along a", "saddle_above_the_lowest_form_eV": 3.02}], "neighbours_of_the_moving_atom": {"at_the_limiting_saddle": "6 Hf at 2.46 to 2.68 Å and 1 S at 2.62 Å", "nearest_other_atom_there": "S at 3.53 Å", "nearest_Hf_there_had_they_not_moved": "2.35 to 2.79 Å", "nearest_Hf_when_it_is_on_its_lattice_site": "6 at 2.63 Å"}, "size_correction_in_the_barrier_eV": 0.02, "by_the_learned_potential_alone": {"barrier_eV": 2.68, "energies_along_the_limiting_hop_without_size_correction_eV": [0.01, 0.55, 1.73, 2.47, 2.66, 2.45, 1.71, 0.54, 0.01], "limiting_hop_bows_by_Å": 0.5}}, "ground_state": {"method": "r²SCAN", "program": "dft", "energy_above_hull_meV_per_atom": 0, "magnetic_order": "none"}, "notes_on_the_results": {"notes": ["On the potential's vacancy and saddle, r²SCAN found forces of 0.16 eV/Å (rms). Relaxing them in r²SCAN moved atoms by up to 0.09 Å. That took 1 step for the vacancy and 1 step for the saddle.", "Of 2 candidate hops, the potential has a finished band for each. With no correction for the cell's size, it has the limiting hop's top at 2.66 eV. The lowest hop that this calculation left to the potential is one of 5.87 Å along c, with its top at 4.72 eV.", "Joining hops into one network in all three directions takes 4.20 eV, by a calculation that rests partly on structures which only the potential relaxed. The search tries no hop longer than 6.3 Å, and the 4.20 eV hop is nearly that long, so it may have missed a lower path.", "In the supercell the potential has 2.66 eV for the saddle that limits its own easiest path, and on the same structures, with no atom moved, a second potential, PET-OMat, has 2.23 eV."]}, "run_times": {"this_property": ["The learned potential PET-MAD, relaxations and nudged elastic bands for a vacancy's hops, then single points of the smaller cell in PET-OMat (53 atoms, at least 2 paths, minima and saddles relaxed again with 323 atoms): 19 min on 16 vCPUs (AMD EPYC).", "The learned potential PET-MAD, finite-difference Hessian to precondition DFT's steps, 2 runs (53 atoms): 46 to 47 s each on 4 vCPUs (AMD EPYC).", "r²SCAN single point, 5 runs (53 atoms, 4×4×4 k-mesh): 81 s to 3.4 min each on 16 vCPUs (AMD EPYC), summing to 11 min.", "Together these used 8.1 vCPU-hours."]}}